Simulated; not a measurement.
{"formula": "ZnGa2O4", "space_group": "Imma", "property": "lattice thermal conductivity", "of": {"temperature_K": 600}, "method": {"name": "the phonons' Boltzmann equation with three-phonon, four-phonon and isotope scattering, and wave-like tunnelling between branches, on forces from r²SCAN", "program": "The DFT code, phono3py 4.13 and FourPhonon 1.3, with our own scripts for the force constants", "known_error": "In our test of r²SCAN near 300 K on 44 crystals that are bonded in three dimensions, it lay typically 13% above single crystals' measured values and 50% above polycrystals', and one in ten was off by a factor of 2."}, "notes": ["The crystal is taken as perfectly ordered, and any mixing of its elements on one kind of site, as in a solid solution, would usually lower the conductivity, and greatly if their masses differ widely.", "The conductivity is a mean over directions, for the perfect lattice as it is at 0 K, whether or not that survives to this temperature.", "The force constants were fitted to the forces in 100 randomly displaced supercells, with Born charges found by perturbation theory with r²SCAN.", "The strongest bonds set the cubic forces' share, which says little of a loosely held atom.", "The carriers' medians are weighted by the heat that each mode carries, and that of the free path needn't be the product of the other two. These medians follow whichever modes still carry the heat, so more scattering can raise them.", "Branches are counted from the lowest at each wavevector.", "The phonons' mesh has 630 wavevectors, and a listed mode's share of the heat is that of all its equivalent wavevectors together. The modes nearest Γ also stand for the longer waves that the mesh misses, so their shares, and those of the lowest frequencies, depend on the mesh.", "Tunnelling between branches is in the conductivity, and is left out of the shares of the heat and of the medians. Tunnelling isn't calculated again for any figure in grains, with one isotope or without four-phonon scattering.", "The grains' walls are taken to scatter every phonon.", "Wavevectors q are in the reciprocal axes of the conventional cell.", "The remaining notes are on the crystal's structure and ground state.", "The gap of an oxide of Zn, Cd, In or tetravalent Sn in r²SCAN is often half the real one."], "values": {"conductivity_W_per_m_K": 8.8, "conductivity_by_axis_W_per_m_K": {"a": 9.0, "b": 9.1, "c": 8.4}, "isotopically_pure_conductivity_W_per_m_K": 8.9, "conductivity_in_100_nm_grains_W_per_m_K": 5.3, "lattice_thermal_diffusivity_mm2_per_s": 2.4, "isochoric_heat_capacity_MJ_per_m3_K": 3.75, "heat_carriers": {"median_free_path_nm": 70, "median_speed_km_per_s": 4.0, "median_lifetime_ps": 14, "percent_of_heat_capacity_that_carries_half_the_heat": 0.35}, "frequency_below_which_heat_is_carried_cm-1": {"50%": 67, "90%": 193}, "percent_of_heat_by_frequency_cm-1": {"0 to 50": 32, "50 to 100": 44, "100 to 150": 11, "150 to 200": 4, "200 to 250": 3, "250 to 300": 2, "over 300": 4}, "percent_of_heat_by_branch": {"1": 22, "2": 38, "3": 21, "4": 2, "5": 2, "6": 1, "7 to 42": 13}, "modes_that_carry_the_most_heat": [{"branch": 3, "at": "q = (1/9, 0, 0)", "equivalent_wavevectors": 2, "frequency_cm-1": 46, "speed_km_per_s": 7.1, "lifetime_ps": 58, "percent_of_heat": 4.9}, {"branch": 2, "at": "q = (1/9, 0, 0)", "equivalent_wavevectors": 2, "frequency_cm-1": 27, "speed_km_per_s": 4.2, "lifetime_ps": 140, "percent_of_heat": 4.1}, {"branch": 1, "at": "q = (1/9, 1/7, 0)", "equivalent_wavevectors": 4, "frequency_cm-1": 42, "speed_km_per_s": 4.1, "lifetime_ps": 54, "percent_of_heat": 3.2}, {"branch": 2, "at": "q = (1/9, 1/7, 0)", "equivalent_wavevectors": 4, "frequency_cm-1": 44, "speed_km_per_s": 4.1, "lifetime_ps": 52, "percent_of_heat": 3.1}, {"branch": 2, "at": "q = (1/9, 1/7, 1/5)", "equivalent_wavevectors": 8, "frequency_cm-1": 54, "speed_km_per_s": 4.0, "lifetime_ps": 30, "percent_of_heat": 3.1}, {"branch": 2, "at": "q = (0, 1/7, 0)", "equivalent_wavevectors": 2, "frequency_cm-1": 35, "speed_km_per_s": 4.3, "lifetime_ps": 71, "percent_of_heat": 3.0}, {"branch": 1, "at": "q = (0, 0, 1/5)", "equivalent_wavevectors": 2, "frequency_cm-1": 33, "speed_km_per_s": 4.0, "lifetime_ps": 79, "percent_of_heat": 2.9}, {"branch": 2, "at": "q = (0, 0, 1/5)", "equivalent_wavevectors": 2, "frequency_cm-1": 34, "speed_km_per_s": 4.2, "lifetime_ps": 72, "percent_of_heat": 2.9}], "heat_capacity_weighted_anharmonic_linewidth_percent_of_frequency": 3.9, "cubic_forces_at_classical_thermal_displacements_percent_of_harmonic": 23, "four_phonon_percent_of_heat_carrying_phonons_scattering": 12, "tunnelling_percent_of_conductivity": 8}, "structure": {"cell": {"a": 5.811, "b": 5.934, "c": 8.328}, "sites": [["Zn", "4c", 0.25, 0.25, 0.25], ["Ga", "4a", 0, 0, 0], ["Ga", "4e", 0, 0.25, 0.6347], ["O", "8h", 0, 0.005, 0.2354], ["O", "8i", 0.2352, 0.25, 0.9979]], "relaxed_in": "r²SCAN", "starting_structure": "a guess, made by putting other elements into another crystal's structure, and relaxing or resizing it with learned potentials"}, "ground_state": {"method": "r²SCAN", "program": "dft", "energy_above_hull_meV_per_atom": 57, "magnetic_order": "none"}, "notes_on_the_results": {"notes": ["The conductivity would be 13% higher without four-phonon scattering, and unchanged in the relaxation-time approximation.", "Our own correction for the longest sound waves, which phono3py's mesh samples poorly, gives 16% of the conductivity.", "A separate calculation of its harmonic spectrum, by frozen waves, found no imaginary mode at its own wavevectors.", "The remaining notes are on the crystal's structure and ground state.", "The crystal lies 57 meV per atom above another structure of this formula, one from the Materials Project in space group Fd-3m."]}, "run_times": {"this_property": ["Drawing of randomly displaced supercells: 2 s on 4 vCPUs (AMD EPYC).", "r²SCAN single point, 36 runs: from 9 s (42 atoms, 6 k-points) to 25 s (56 atoms, 2×2×2 k-mesh) on 4 vCPUs (AMD EPYC), summing to 10 min.", "r²SCAN single point, 68 runs: from 7 s (70 atoms, 6 k-points) to 14 s (70 atoms, 9 k-points) on 16 vCPUs (AMD EPYC), summing to 11 min.", "r²SCAN DFPT permittivity and Born charges with their ground state (14 atoms, 5×5×5 k-mesh, 5×5×5 k-mesh for the density and further k-points of its own for the field's response): 24 s on 16 vCPUs (AMD EPYC).", "phono3py and FourPhonon, phonon Boltzmann transport with three-phonon scattering and randomly sampled four-phonon processes, after a fit of force constants to given forces (14 atoms, 630 three-phonon q-points): 5.1 min on 16 vCPUs (AMD EPYC).", "Together these used 5.2 vCPU-hours."]}}